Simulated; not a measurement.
{"formula": "SrCaMnS3", "space_group": "Pnma", "property": "magnetic ground state among collinear orders", "method": {"name": "r²SCAN", "program": "dft", "known_error": "On insulators without a U in our tests, it told rightly whether a magnet has a net moment or is an antiferromagnet in 124 of 135, missed measured ordered moments by 0.4 μB on average, and gave an order to 9 of 22 that really have none. Its competing phases and elements may have used any of our builds. Put on one zero, their energies agreed within 0.13 meV per atom in nine of ten, but about one magnetic run in fifty ended in another state."}, "notes": ["The moments are spins alone, and a site's is that within a sphere whose radius is about 0.4 of its atom's shortest bond.", "A label such as S2 counts that element's sites, in the structure's order."], "caution": "Some of these results are doubtful; see the notes after them.", "values": {"magnetic_order": "antiferromagnetic", "kind_of_order_is_decided_in_this_method": true, "net_moment_μB_per_formula_unit": 0.0, "site_moments_μB": {"Mn": [4.06, -4.06], "S2": [0.05, -0.05], "S3": [0.05, -0.05]}, "list_of_orders": [{"order": "the ground state's order (spins opposed in all of the Mn–Mn pairs at 4.06 Å, half at 4.71 Å and none at 5.91 Å)", "energy_meV_per_magnetic_atom": -69}, {"order": "spins opposed in all of the Mn–Mn pairs at 4.06 Å, half at 4.71 Å and half at 5.91 Å", "energy_meV_per_magnetic_atom": -68}, {"order": "spins opposed in all of the Mn–Mn pairs at 4.06 Å, half at 4.71 Å and all at 5.91 Å", "energy_meV_per_magnetic_atom": -67}, {"order": "spins opposed in none of the Mn–Mn pairs at 4.06 Å, all at 4.71 Å and all at 5.91 Å", "energy_meV_per_magnetic_atom": -18.1}, {"order": "parallel spins", "energy_meV_per_magnetic_atom": 0}]}, "structure": {"cell": {"a": 8.466, "b": 4.063, "c": 15.875}, "sites": [["Sr", "4c", 0.0884, 0.25, 0.2125], ["Ca", "4c", 0.2311, 0.25, 0.9547], ["Mn", "4c", 0.1104, 0.25, 0.6263], ["S", "4c", 0.0272, 0.25, 0.4039], ["S", "4c", 0.1732, 0.25, 0.7747], ["S", "4c", 0.3668, 0.25, 0.5645]], "relaxed_in": "r²SCAN", "starting_structure": "a calculated one from the Open Quantum Materials Database"}, "ground_state": {"method": "r²SCAN", "program": "dft", "energy_above_hull_meV_per_atom": 63}, "notes_on_the_results": {"notes": ["By their coarse meshes of k-points, the list's energies can be several meV off.", "Spins are opposed in all of the Mn–Mn pairs at 4.06 Å and in half at 4.87 Å. The spins form (010) layers 2.0 Å apart, two up and two down.", "This is the lowest state found from ten collinear starts. The list's distances and energies, per Mn, are from rougher runs with fewer k-points, on the structure relaxed from parallel spins. With the two compared states relaxed and with the full k-points, this state lies 75 meV per Mn below parallel spins. The list leaves out further states, from −15.2 up.", "Without a U, the gap in r²SCAN of a compound with moments on an open d shell can be several times too narrow."]}}